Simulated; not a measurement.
{"formula": "Sc3P2Te", "space_group": "P6_3/mmc", "property": "electric field gradients and quadrupole couplings", "method": {"name": "r²SCAN", "program": "dft", "known_error": "In our tests on 74 crystals, 83 quadrupole couplings of various elements lay typically 10% from the measured ones, and within 25% four times in five, though small ones can be far off."}, "notes": ["The gradients are for atoms at rest. Vzz is the tensor's principal value of largest size. A coupling is the size of eQVzz/h, for the isotope's tabulated quadrupole moment Q (Stone, IAEA, INDC(NDS)-0833, 2021). A site's number counts its element's sites in the structure's order.", "Spin–orbit coupling is left out, which can move the gradients at and beside Te. In our tests it moved some heavy elements' by next to nothing, and Bi's in Bi₂Se₃ by over half."], "caution": "Some of these results are doubtful; see the notes after them.", "values": {"sites": {"Sc1": {"Vzz_1e21_V_per_m2": -0.03}, "Sc2": {"Vzz_1e21_V_per_m2": 0.24, "asymmetry": 0.0, "Vzz_axis": "along c", "isotope": "45Sc", "quadrupole_coupling_size_MHz": 1.26, "highest_NQR_line_MHz": 0.269}, "P": {"Vzz_1e21_V_per_m2": 0.57, "asymmetry": 0.0}, "Te": {"Vzz_1e21_V_per_m2": 4.94, "asymmetry": 0.0}}}, "structure": {"cell": {"a": 3.865, "c": 19.256}, "sites": [["Sc", "2a", 0, 0, 0], ["Sc", "4f", "1/3", "2/3", 0.1481], ["P", "4f", "1/3", "2/3", 0.5783], ["Te", "2b", 0, 0, 0.25]], "relaxed_in": "r²SCAN", "starting_structure": "a calculated one from the Alexandria database"}, "ground_state": {"method": "r²SCAN", "program": "dft", "energy_above_hull_meV_per_atom": 0, "magnetic_order": "none"}, "notes_on_the_results": {"notes": ["At Sc1, a coarser mesh of k-points changes the gradient by 45%.", "At P and Te, a coarser mesh of k-points may change the gradient by up to a quarter, or by 0.04 × 10²¹ V/m² where it is small.", "At Sc1 the asymmetry comes out as 0.00, with Vzz along c, and 45Sc's coupling and highest NQR line as 0.171 and 0.037 MHz. Only Vzz is given as a value, and it shows only that the gradient is near zero, since in a metal so small a one may be mostly the k-mesh's noise."]}, "run_times": {"this_property": ["r²SCAN single point with electric field gradients (12 atoms, 1,156 k-points): 11 s on 16 vCPUs (AMD EPYC).", "r²SCAN single point with electric field gradients (12 atoms, 507 k-points): 17 s on 4 vCPUs (AMD EPYC).", "Together these used 4.1 vCPU-minutes."]}}